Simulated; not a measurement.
{"formula": "YbClF", "space_group": "P4/nmm", "property": "phonon spectrum", "method": {"name": "harmonic phonons by finite displacements in r²SCAN", "program": "The DFT code for the forces and phonopy 4.13 for the interpolation, with our own scripts for the force constants and sums", "known_error": "In our tests of r²SCAN on insulators without moments, the highest optical frequency at Γ, without any longitudinal shift, was typically 1.3% from the measured one (91 crystals) and the entropy at 298 K 1.2% (62), with nine in ten within about 6 and 4%, but one soft polar mode was 30% too low."}, "notes": ["The force constants are from frozen waves at 8 distinct wavevectors, on a superlattice that is at least 10 Å across.", "The LO–TO splitting is from Born charges and ε∞ found by perturbation theory with r²SCAN.", "The optical frequencies at Γ are without the shift of the longitudinal modes.", "The sums over the modes are given whether or not the crystal survives to each temperature, and leave out anharmonicity and thermal expansion.", "An instability between the calculated wavevectors could be missed, as could a weak one to a uniform strain.", "The Debye temperature is that of a Debye spectrum with the same mean frequency, and can lie far from the usual one, which rests on the sound waves.", "The dispersion's lines are in the reciprocal axes of the conventional cell, and run from Γ up to the wave that doubles the primitive cell. A point with * is interpolated, which is least sure for the lowest branches, and can make a real mode imaginary. At ζ = 0 the longitudinal modes have their shift for that direction.", "The values leave out spin–orbit coupling.", "The remaining notes are on the crystal's structure and ground state.", "r²SCAN binds trivalent Yb too weakly, by about 0.6 eV for each Yb atom beyond its usual error, and divalent YbCl₂ by 0.4, in our tests against measurement.", "r²SCAN puts ytterbium's filled 4f states too high, so the real gap may be much wider than r²SCAN's.", "With spin–orbit coupling a gap in r²SCAN is usually too narrow, so it needn't be nearer the real one than the gap without."], "values": {"has_imaginary_modes": false, "highest_frequency_cm-1": 382, "optical_frequencies_at_gamma_cm-1": [78, 78, 122, 135, 135, 136, 188, 188, 212, 226, 226, 262, 330, 330, 334], "highest_longitudinal_frequency_at_gamma_cm-1": 381, "frequencies_at_zone_boundary_cm-1": {"Z": [41, 41, 59, 69, 69, 108, 132, 132, 188, 188, 197, 210, 228, 228, 262, 330, 330, 382], "R": [66, 66, 74, 74, 124, 124, 130, 130, 157, 157, 207, 207, 285, 285, 287, 287, 306, 306], "X": [73, 73, 76, 76, 121, 121, 145, 145, 158, 158, 192, 192, 285, 285, 290, 290, 307, 307], "M": [76, 76, 87, 87, 120, 120, 131, 131, 179, 179, 203, 203, 209, 209, 276, 276, 359, 359], "A": [78, 78, 86, 86, 119, 119, 148, 148, 176, 176, 196, 196, 203, 203, 278, 278, 356, 356]}, "dispersion_cm-1": {"(ζ, 0, 0)": {"ζ = 0": [0, 0, 0, 78, 78, 122, 135, 136, 164, 188, 188, 212, 226, 262, 286, 330, 330, 334], "ζ = 1/8*": [24, 24, 39, 78, 86, 119, 136, 136, 160, 186, 188, 212, 232, 264, 288, 327, 327, 330], "ζ = 1/4*": [46, 46, 73, 79, 103, 112, 138, 140, 154, 179, 187, 209, 245, 269, 293, 316, 318, 324], "ζ = 3/8*": [62, 63, 78, 85, 113, 117, 142, 147, 149, 170, 188, 201, 264, 278, 299, 302, 304, 316], "ζ = 1/2": [73, 73, 76, 76, 121, 121, 145, 145, 158, 158, 192, 192, 285, 285, 290, 290, 307, 307]}, "(ζ, ζ, 0)": {"ζ = 0": [0, 0, 0, 78, 78, 122, 135, 136, 164, 188, 188, 212, 226, 262, 286, 330, 330, 334], "ζ = 1/8*": [32, 33, 55, 86, 86, 117, 133, 136, 163, 181, 191, 213, 224, 265, 297, 317, 324, 335], "ζ = 1/4": [57, 60, 83, 95, 102, 114, 129, 137, 165, 170, 199, 213, 216, 270, 279, 303, 324, 345], "ζ = 3/8*": [70, 79, 80, 91, 115, 120, 130, 135, 173, 174, 206, 207, 210, 229, 274, 284, 349, 354], "ζ = 1/2": [76, 76, 87, 87, 120, 120, 131, 131, 179, 179, 203, 203, 209, 209, 276, 276, 359, 359]}, "(0, 0, ζ)": {"ζ = 0": [0, 0, 0, 78, 78, 122, 135, 135, 188, 188, 197, 212, 226, 226, 262, 330, 330, 381], "ζ = 1/8*": [14, 14, 20, 77, 77, 121, 134, 134, 188, 188, 197, 211, 227, 227, 262, 330, 330, 381], "ζ = 1/4*": [26, 26, 39, 75, 75, 117, 133, 133, 188, 188, 197, 211, 227, 227, 262, 330, 330, 382], "ζ = 3/8*": [37, 37, 53, 71, 71, 111, 132, 132, 188, 188, 197, 210, 227, 227, 262, 330, 330, 382], "ζ = 1/2": [41, 41, 59, 69, 69, 108, 132, 132, 188, 188, 197, 210, 228, 228, 262, 330, 330, 382]}}, "density_of_states": {"bin_width_cm-1": 20, "percent_of_modes": [0, 1, 4, 12, 6, 7, 13, 6, 5, 6, 9, 3, 2, 7, 6, 5, 5, 4, 0, 0]}, "mean_frequency_cm-1": 181, "mean_frequency_by_element_cm-1": {"Yb": 92, "Cl": 172, "F": 278}, "debye_temperature_of_the_mean_frequency_K": 347, "widest_gap_cm-1": 0, "zero_point_energy_meV_per_atom": 33.6, "vibrational_free_energy_meV_per_atom": {"50 K": 33, "100 K": 29, "200 K": 10, "298 K": -19, "600 K": -151, "1000 K": -385}, "vibrational_entropy_J_per_K_mol_atoms": {"50 K": 3.7, "100 K": 11.3, "200 K": 24.0, "298 K": 32.9, "600 K": 49.7, "1000 K": 62.3}, "isochoric_heat_capacity_J_per_K_mol_atoms": {"50 K": 7.1, "100 K": 14.9, "200 K": 21.2, "298 K": 23.1, "600 K": 24.5, "1000 K": 24.8}, "isochoric_specific_heat_at_298_K_J_per_g_K": 0.305, "mean_on_site_force_constant_N_per_m": {"Yb": 103, "Cl": 66, "F": 91}, "rms_displacement_along_one_axis_at_298_K_Å": {"Yb": 0.09, "Cl": 0.102, "F": 0.097}, "rms_displacement_along_one_axis_at_0_K_Å": {"Yb": 0.035, "Cl": 0.055, "F": 0.06}, "rms_displacement_by_axis_at_298_K_Å": {"Yb": {"c": 0.097, "perpendicular to c": 0.087}, "Cl": {"c": 0.1, "perpendicular to c": 0.102}, "F": {"c": 0.102, "perpendicular to c": 0.095}}}, "structure": {"origin_choice": 2, "cell": {"a": 3.883, "c": 6.83}, "sites": [["Yb", "2c", 0.25, 0.25, 0.2045], ["Cl", "2c", 0.25, 0.25, 0.6445], ["F", "2a", 0.75, 0.25, 0]], "relaxed_in": "r²SCAN", "starting_structure": "a calculated one from the Materials Project"}, "ground_state": {"method": "r²SCAN", "program": "dft", "energy_above_hull_meV_per_atom": 0, "magnetic_order": "none"}, "notes_on_the_results": {"notes": ["The zone's boundary is listed only where a wave doubles the cell. The softest mode there has 88% of its kinetic energy on Yb, and moves the atoms mostly perpendicular to c.", "The spectrum has no gap wider than 6 cm⁻¹."]}, "run_times": {"this_property": ["r²SCAN single point, 7 runs (6 atoms, 512 k-points): 13 to 39 s each on 4 vCPUs (AMD EPYC), summing to 3.9 min.", "r²SCAN single point, 19 runs: from 17 s (12 atoms, 256 k-points) to 65 s (24 atoms, 128 k-points) on 16 vCPUs (AMD EPYC), summing to 9.1 min.", "r²SCAN DFPT permittivity and Born charges with their ground state (6 atoms, 192 k-points, 384-point k-mesh for the field's response in a reduced basis, 864-point k-mesh for the sum of the electric susceptibility): 2.2 min on 4 vCPUs (AMD EPYC).", "phonopy, phonon spectrum and thermal properties from given force constants (6 atoms): 2 s on 4 vCPUs (AMD EPYC).", "phonopy, phonon density of states from given force constants (6 atoms): 2 s on 4 vCPUs (AMD EPYC).", "phonopy, phonon dispersion from given force constants (6 atoms): 2 s on 4 vCPUs (AMD EPYC).", "Together these used 2.8 vCPU-hours."]}}